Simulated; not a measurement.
{"formula": "PuI3", "space_group": "Cmcm", "property": "orbital make-up of the electronic states", "method": {"name": "r²SCAN+rVV10, with Löwdin's projections of the states", "program": "our DFT code", "known_error": "In our tests on 61 crystals, our DFT code and VASP agreed within 0.05 eV on a centre and 1 point on a share nine times in ten, but another choice of orbitals often changes a share by 10 to 60% of itself, and typically moves a centre by 0.1 eV, or by 0.3 for an early metal's d and 0.7 for a metal's p."}, "notes": ["Our DFT code projects the states on free atoms' orbitals, made orthogonal by Löwdin's method, and our own script averages over energy, so counts and shares are approximate.", "A shell's centre is the mean energy of the middle 80% of its filled states, over all its element's atoms, and its marks are the means around their 10% and 90% points. Its count includes its share of the bonds, so a formally empty shell has one too.", "Energies are from the valence-band top, and states are counted down to −12 eV, or −17 for Pu 6d and I 5p. A shell may have gaps between its marks, so its centre is a mean and needn't be a level. Weight in a distant band can pull a mark far out, and the centre too.", "In reality the 5f states of Pu are much changed by spin–orbit coupling and by correlation, which are left out, so their figures are only a rough guide.", "The shares of the highest filled and the lowest empty state are means over any states that are degenerate with them. Those within 0.3 eV can differ, since a flatter band nearby can outweigh that state.", "The rest of the states lies in shells that aren't named, such as most elements' outer s, or in no orbital, as between the atoms. Most metals' empty p shells aren't projected on, so their neighbours' counts and shares take in part of that weight.", "The d shell of Pu is wide enough to take in part of the neighbours' states, so its weight in the filled states can be too high.", "These states are calculated without spin–orbit coupling, which would split I 5p.", "The remaining notes are on the crystal's structure and ground state.", "A partly filled 5f shell has several states in r²SCAN, and a calculation can end in one that is up to 0.1 eV per atom above the lowest, with another gap and another ranking of the magnetic orders.", "r²SCAN puts the filled 5f levels of plutonium too high and the empty ones too low, so the real gap may be much wider than r²SCAN's, as it was by 1.5 to 2 eV in our tests of three dioxides.", "r²SCAN+rVV10 can choose the wrong magnetic order, or give one to a crystal that really has none."], "caution": "The crystal's structure or ground state is in some doubt; see the notes after the results.", "structure": {"cell": {"a": 4.278, "b": 14.075, "c": 9.952}, "sites": [["Pu", "4c", 0, 0.2403, 0.25], ["I", "4c", 0, 0.5793, 0.25], ["I", "8f", 0, 0.1463, 0.567]], "relaxed_in": "r²SCAN+rVV10", "starting_structure": "a calculated one from the Materials Project"}, "values": {"filled_shells": {"Pu 6d": {"electrons_per_atom": 2.1, "centre_eV": null, "lower_mark_eV": null, "upper_mark_eV": -1.4}, "Pu 5f": {"electrons_per_atom": 5.3, "centre_eV": -0.95, "lower_mark_eV": -2.0, "upper_mark_eV": -0.3}, "I 5p": {"electrons_per_atom": 5.1, "centre_eV": -2.31, "lower_mark_eV": -3.8, "upper_mark_eV": -1.0}}, "shares_within_0.3_eV_of_the_valence_band_top_percent": {"Pu 5f": 76, "I 5p": 22, "Pu 6d": 2, "the rest": 1}, "shares_within_0.3_eV_of_the_conduction_band_bottom_percent": {"Pu 5f": 90, "I 5p": 8, "Pu 6d": 2, "the rest": 1}, "shares_of_the_highest_filled_state_percent": {"Pu 5f": 68, "I 5p": 29, "Pu 6d": 2, "the rest": 1}, "shares_of_the_lowest_empty_state_percent": {"Pu 5f": 96, "I 5p": 2, "Pu 6d": 2}, "other_spins_edge_below_the_valence_band_top_eV": 0.28, "other_spins_edge_above_the_conduction_band_bottom_eV": 1.76, "top_and_bottom_have_opposite_spins": false}, "ground_state": {"method": "r²SCAN+rVV10", "program": "our DFT code", "energy_above_hull_meV_per_atom": 0, "magnetic_order": "ferromagnetic", "kind_of_order_is_decided_in_this_method": false}, "notes_on_the_results": {"notes": ["Part of Pu 6d lies far down, among the s bands, which pull its lower mark down to −12.4 eV, and can pull its centre too, which comes out at −4.27 eV, so neither is given as a value.", "The remaining notes are on the crystal's structure and ground state.", "The ground state's moments on plutonium are the spins alone, without the orbital moments that spin–orbit coupling brings. The real moments on plutonium, and their order, may be quite different, or they may vanish.", "The magnetic order is undecided, since an order that lay near or below parallel spins in rougher runs has no final run on this structure.", "A distortion to a lower symmetry strains the crystal by up to 0.5% and shifts atoms by up to 0.02 Å, which is averaged out in the structure that is given."]}, "run_times": {"this_property": ["Our DFT code, r²SCAN+rVV10 single point with density of states (16 atoms, 147 k-points, 588-point k-mesh for the density of states, spin-polarised): 8.3 min on 16 vCPUs (AMD EPYC)."]}}